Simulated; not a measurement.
{"formula": "RbNa2B6O10Cl", "space_group": "P2_12_12_1", "property": "refractive index and optical absorption", "method": {"name": "r²SCAN by independent particles, moved to HSE06's gap, without excitons, local fields, phonons or spin–orbit coupling", "program": "dft", "known_error": "In our tests on 54 crystals with direct gaps over 1.2 eV, it missed the refractive index measured below the gap by 3% on average, while Abbe numbers were about a quarter too high, and absorption near the edge was often only half the measured."}, "notes": ["The onsets share the error of HSE06's gap. In our tests on 19 crystals other than halides to which it gave over 6 eV, HSE06 missed the measured gap, mostly an edge of absorption, by 0.65 eV on average, and was usually too narrow.", "The remaining notes are on the crystal's structure and ground state.", "The gap in r²SCAN is typically 20 to 30% too narrow, by our tests."], "values": {"refractive_index_at_long_wavelengths": 1.54, "electronic_permittivity": 2.36, "refractive_index_at_589_nm": 1.55, "refractive_index_at_589_nm_by_polarisation": {"along a": 1.54, "along b": 1.56, "along c": 1.54}, "birefringence_at_long_wavelengths": 0.015, "birefringence_at_589_nm": 0.015, "abbe_number": 72, "onset_of_direct_absorption_at_1_per_μm_eV": 7.07, "onset_above_band_gap_eV": 0.25, "onset_of_direct_absorption_at_10_per_μm_eV": 8.04, "direct_absorption_at_589_nm_per_μm": 0, "efficiency_of_an_ideal_solar_cell_0.5_μm_thick_by_direct_absorption_percent": 0.0}, "structure": {"cell": {"a": 8.381, "b": 9.59, "c": 12.731}, "sites": [["Rb", "4a", 0.0233, 0.2447, 0.2644], ["Na", "4a", 0.0435, 0.2825, 0.7592], ["Na", "4a", 0.2426, 0.4958, 0.036], ["B", "4a", 0.0377, 0.2357, 0.9884], ["B", "4a", 0.0438, 0.7602, 0.9779], ["B", "4a", 0.1141, 0.0009, 0.9213], ["B", "4a", 0.1999, 0.0051, 0.7269], ["B", "4a", 0.2131, 0.1367, 0.5591], ["B", "4a", 0.2115, 0.8666, 0.5601], ["O", "4a", 0.0093, 0.1236, 0.9239], ["O", "4a", 0.0091, 0.8774, 0.9202], ["O", "4a", 0.0574, 0.151, 0.5133], ["O", "4a", 0.0651, 0.8439, 0.504], ["O", "4a", 0.174, 0.2459, 0.0471], ["O", "4a", 0.1848, 0.882, 0.6737], ["O", "4a", 0.183, 0.7479, 0.0331], ["O", "4a", 0.2067, 0.1291, 0.6744], ["O", "4a", 0.2128, 0.9985, 0.0208], ["O", "4a", 0.2195, 0.0036, 0.8326], ["Cl", "4a", 0.2415, 0.5156, 0.312]], "relaxed_in": "r²SCAN", "starting_structure": "a measured one from the Crystallography Open Database"}, "ground_state": {"method": "r²SCAN", "program": "dft", "energy_above_hull_meV_per_atom": 1, "magnetic_order": "none"}, "notes_on_the_results": {"notes": ["Every transition is moved up by 1.00 eV, which makes the least direct gap 6.82 eV, as in HSE06. That is also its band gap.", "The transition across r²SCAN's least direct gap, at Γ, is forbidden or nearly so: its Kane energy 2|p|²/m is under 0.01 eV. The first transition at that point whose mean Kane energy is 1 eV or more lies 0.21 eV higher.", "Some polarisation reaches 1 per μm at 7.04 eV, and at 7.19 eV all of them do, a spread of 0.15 eV. By axis, it is first reached at 7.06 eV along a, 7.04 eV along b and 7.19 eV along c.", "Up to 14 eV, the mean ε₂, smoothed by 0.1 eV, has peaks of 2.1 at 10.8 eV and 2.1 at 12.2 eV."]}, "run_times": {"this_property": ["HSE06 single point with band energies (80 atoms, 4 k-points, bands at 5 k-points): 57 s on 32 vCPUs (AMD EPYC).", "r²SCAN single point with independent-particle optics (80 atoms, 24 k-points, 463 bands, k·p interpolation between the k-points): 2.4 min on 16 vCPUs (AMD EPYC).", "r²SCAN single point with independent-particle optics (80 atoms, 24 k-points, 1 k-point for the optics, 156 empty bands): 83 s on 16 vCPUs (AMD EPYC).", "Together these used 91 vCPU-minutes."]}}